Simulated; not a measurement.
{"formula": "YbGa2Se4", "space_group": "Cccm", "property": "band gap", "method": {"name": "HSE06, without phonons or spin–orbit coupling, but for the values that name the coupling", "program": "dft", "known_error": "In our tests on two compounds of divalent ytterbium, HSE06's gap without spin–orbit coupling was 0.3 and 0.85 eV narrower than the measured one."}, "notes": ["The change that spin–orbit coupling makes to the gap is from HSE06 made self-consistent with it.", "HSE06 puts ytterbium's filled 4f levels too high, so a gap that starts from them is too narrow, and far too narrow with the coupling.", "Coordinates of k are in the reciprocal axes of the conventional cell.", "The remaining notes are on the crystal's structure and ground state.", "r²SCAN binds trivalent Yb too weakly, by about 0.6 eV for each Yb atom beyond its usual error, and divalent YbCl₂ by 0.4, in our tests against measurement."], "caution": "The crystal's structure or ground state is in some doubt; see the notes after the results.", "values": {"band_gap_eV": 1.73, "gap_type": "direct", "valence_top_at": "zone-boundary point k = (0, 1, 0)", "conduction_bottom_at": "zone-boundary point k = (0, 1, 0)", "least_direct_gap_eV": 1.73, "band_gap_with_spin_orbit_eV": 1.18, "least_direct_gap_with_spin_orbit_eV": 1.18}, "structure": {"cell": {"a": 6.275, "b": 10.412, "c": 10.464}, "sites": [["Yb", "4a", 0, 0, 0.25], ["Ga", "8l", 0.0019, 0.2651, 0], ["Se", "8k", 0.25, 0.25, 0.1769], ["Se", "8l", 0.228, 0.9259, 0]], "relaxed_in": "r²SCAN+rVV10", "starting_structure": "a calculated one from the Materials Project"}, "ground_state": {"method": "r²SCAN+rVV10", "program": "dft", "energy_above_hull_meV_per_atom": 21, "band_gap_eV": 0.0, "band_gap_with_spin_orbit_eV": 0.0, "magnetic_order": "none"}, "notes_on_the_results": {"notes": ["The valence bands are as high at a point near k = (0, 0, 0.33), to within 0.01 eV.", "The structure was relaxed as a metal's, since r²SCAN+rVV10 leaves it no gap.", "The remaining notes are on the crystal's structure and ground state.", "r²SCAN puts ytterbium's filled 4f states too high, which often closes a gap. In that functional the crystal's electrons nearly fill whole bands, so the real one may well be a semiconductor.", "Spin–orbit coupling takes the ground state's density of states at the Fermi level from 0.20 to 0.00 per eV per atom."]}, "run_times": {"this_property": ["HSE06 single point with band energies, 3 runs (14 atoms): from 2.5 min (16 k-points, bands at 8 k-points) to 7.5 min (63 k-points, bands at 10 k-points) on 16 vCPUs (AMD EPYC), summing to 13 min.", "HSE06+SOC single point with band energies (14 atoms, 32 k-points, bands at 1 k-point): 18 min on 16 vCPUs (AMD EPYC).", "Together these used 8.3 vCPU-hours."]}}